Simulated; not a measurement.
{"formula": "Sr3Cu2O6", "space_group": "I4/mmm", "property": "plasma frequency and Fermi velocity", "method": {"name": "r²SCAN", "program": "The DFT code and BoltzTraP2 26.3.1", "known_error": "In our tests on 28 metals, its plasma frequencies missed the measured ones by 13% in the median and were mostly too high, most of all in the magnets Fe and FeSn, at 1.7 and 2.6 times the measured."}, "notes": ["BoltzTraP2 interpolated the bands from 335 irreducible k-points. The sums over the Fermi surface are at 300 K, without spin–orbit coupling. The plasma frequency is Drude's, unscreened. All electrons are taken to have one mean free path λ, which isn't calculated. Correlations that make electrons heavier are left out.", "These are the figures of the magnetic order that is given, and can change much with that order.", "The remaining notes are on the crystal's structure and ground state.", "Without a U, r²SCAN can turn an insulating oxide or halide with moments into a metal.", "r²SCAN can give a metal moments that are too large, or that the real one lacks, and can choose the wrong order."], "caution": "Some of these results are doubtful; see the notes after them.", "structure": {"cell": {"a": 3.844, "c": 19.873}, "sites": [["Sr", "2a", 0, 0, 0], ["Sr", "4e", 0, 0, 0.1791], ["Cu", "4e", 0, 0, 0.401], ["O", "4e", 0, 0, 0.3035], ["O", "8g", 0, 0.5, 0.0861]], "relaxed_in": "r²SCAN", "starting_structure": "a calculated one from the Alexandria database"}, "values": {"plasma_frequency_eV": 1.45, "rms_fermi_velocity_1e5_m_per_s": 2.54, "resistivity_times_mean_free_path_1e-16_ohm_m2": 61.3, "lowest_plasma_frequency_eV": 0.75, "highest_plasma_frequency_eV": 1.7, "resistivity_times_mean_free_path_along_best_axis_1e-16_ohm_m2": 46.0, "resistivity_times_mean_free_path_along_worst_axis_1e-16_ohm_m2": 183}, "ground_state": {"method": "r²SCAN", "program": "dft", "energy_above_hull_meV_per_atom": 62, "magnetic_order": "antiferromagnetic"}, "notes_on_the_results": {"notes": ["The plasma frequency is 1.70 eV in the ab plane and 0.75 along c, with a root mean square of 1.45. On their own k-mesh, these sums have 0.17 states per eV and atom at the Fermi level.", "The resistivity times λ is 46.0 × 10⁻¹⁶ Ω m² in the ab plane and 183 along c, with a harmonic mean of 61.3.", "In this method it has few carriers, whose number rests on a slight overlap of the bands, so these figures are only rough."]}, "run_times": {"this_property": ["r²SCAN single point with band energies, 5 runs (22 atoms, 320 k-points, spin-polarised): from 31 s (bands at 56 k-points) to 57 s (bands at 335 k-points) on 16 vCPUs (AMD EPYC), summing to 4.1 min.", "BoltzTraP2, band interpolation and Boltzmann transport, 3 runs (22 atoms, 10 bands): from 3 s (56 irreducible k-points) to 4 s (335 irreducible k-points) on 4 vCPUs (AMD EPYC), summing to 10 s.", "Together these used 66 vCPU-minutes."]}}